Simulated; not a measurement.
{"formula": "Sc3ZrNi2", "space_group": "Pmc2_1", "property": "Bader charges", "method": {"name": "r²SCAN, with Bader's analysis of the density", "program": "our DFT code", "known_error": "In our tests on over 100 crystals, our DFT code's and VASP's mean charges of an element differed by 0.01 e in the median, and by about 0.3 e at most, in perchlorates, where our DFT code's match a calculation with all the electrons."}, "notes": ["Sites are numbered by element in the order of the structure's list, and are given only where an element's atoms differ by 0.05 e or more.", "A Bader charge is not an oxidation state: in a salt it's usually smaller, and in an alloy it also counts how the atoms share the space.", "Our own script averages the atoms' charges, and gives any maximum of the density on a bond between two like atoms of a non-metal or metalloid to those atoms.", "Electrons between the atoms, as in an electride, count as an atom's unless the density has a maximum there."], "structure": {"cell": {"a": 4.487, "b": 7.949, "c": 6.263}, "sites": [["Sc", "2a", 0, 0.0802, 0], ["Sc", "2a", 0, 0.3314, 0.3728], ["Sc", "2b", 0.5, 0.1614, 0.6588], ["Zr", "2b", 0.5, 0.4213, 0.028], ["Ni", "2a", 0, 0.3462, 0.7834], ["Ni", "2b", 0.5, 0.1621, 0.251]], "relaxed_in": "r²SCAN", "starting_structure": "a calculated one from the Alexandria database"}, "values": {"mean_charges_e": {"Sc": 1.33, "Zr": 1.01, "Ni": -2.5}, "charges_of_unlike_sites_e": {"Ni1": -2.46, "Ni2": -2.54}, "mean_basin_volumes_Å3": {"Sc": 12.6, "Zr": 18.4, "Ni": 27.8}}, "ground_state": {"method": "r²SCAN", "program": "our DFT code", "energy_above_hull_meV_per_atom": 20, "magnetic_order": "none"}, "run_times": {"this_property": ["Our DFT code, r²SCAN single point with Bader charges (12 atoms, 420 k-points): 26 s on 16 vCPUs (AMD EPYC)."]}}